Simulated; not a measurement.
{"formula": "Na8Sb2Se", "space_group": "Immm", "property": "refractive index and optical absorption", "method": {"name": "r²SCAN+rVV10 by independent particles, moved to HSE06's gap, without excitons, local fields, phonons or spin–orbit coupling", "program": "dft", "known_error": "In our tests on 54 crystals with direct gaps over 1.2 eV, it missed the refractive index measured below the gap by 3% on average, while Abbe numbers were about a quarter too high, and absorption near the edge was often only half the measured."}, "notes": ["If p, d or f levels of Sb form a band edge, spin–orbit coupling mixes them, which can shrink the spread between polarisations.", "The remaining notes are on the crystal's structure and ground state.", "Without spin–orbit coupling, a narrow gap in r²SCAN+rVV10 of a compound of Sb, Te, Hg or Tl can be too wide as well as too narrow."], "caution": "Some of these results are doubtful; see the notes after them.", "structure": {"cell": {"a": 5.249, "b": 6.93, "c": 15.88}, "sites": [["Na", "4g", 0, 0.2607, 0], ["Na", "4i", 0, 0, 0.1982], ["Na", "8l", 0, 0.2434, 0.3582], ["Sb", "4j", 0.5, 0, 0.3251], ["Se", "2b", 0, 0.5, 0.5]], "relaxed_in": "r²SCAN+rVV10", "starting_structure": "a calculated one from the Alexandria database"}, "values": {"refractive_index_at_long_wavelengths": 2.61, "electronic_permittivity": 6.8, "refractive_index_at_589_nm": 3.04, "refractive_index_at_589_nm_by_polarisation": {"along a": 2.98, "along b": 3.09, "along c": 3.06}, "birefringence_at_long_wavelengths": 0.114, "birefringence_at_589_nm": 0.103, "abbe_number": null, "onset_of_direct_absorption_at_1_per_μm_eV": 1.23, "onset_above_band_gap_eV": 0.31, "onset_of_direct_absorption_at_10_per_μm_eV": 2.37, "direct_absorption_at_589_nm_per_μm": 7.5, "efficiency_of_an_ideal_solar_cell_0.5_μm_thick_by_direct_absorption_percent": 23.4}, "ground_state": {"method": "r²SCAN+rVV10", "program": "dft", "energy_above_hull_meV_per_atom": 29, "magnetic_order": "none"}, "notes_on_the_results": {"notes": ["Every transition is moved up by 0.10 eV, which makes the least direct gap 0.98 eV, as in HSE06. The band gap in HSE06 is 0.92 eV, and without phonons nothing is absorbed between the two.", "The transition across r²SCAN+rVV10's least direct gap, at Γ, is allowed: its Kane energy 2|p|²/m is 1.29 eV, as a mean over polarisations (3.9 along a, 0.00 along b and 0.00 along c).", "Some polarisation reaches 1 per μm at 1.04 eV, and at 1.49 eV all of them do, a spread of 0.45 eV. By axis, it is first reached at 1.04 eV along a, 1.23 eV along b and 1.49 eV along c.", "Up to 8 eV, the mean ε₂, smoothed by 0.1 eV, has peaks of 11 at 3.4 eV and 8.4 at 4.6 eV.", "Light of 589 nm lies above the direct gap, so the index there is the real part of a complex one, which we haven't tested and which can change fast with the wavelength. The mean index rises by 0.4284 from 656 to 486 nm, for an Abbe number of 4.8, which doesn't count, since the crystal absorbs at or near those wavelengths.", "Sunlight (AM1.5G) offers 52.0 mA/cm² above the band gap of 0.92 eV, of which a film 500 nm thick on a mirror, with no reflection at its front, absorbs 40.4 by direct transitions. With only the radiative loss of a perfect absorber with that gap, a film's efficiency would be 23.4%.", "Spin–orbit coupling, which is left out, narrows the least direct gap by 0.11 eV, and may move the onsets by as much.", "The onsets share the error of HSE06's gap. In our tests on 27 semiconductors to which it gave under 1 eV, HSE06 missed the measured gap by 0.2 eV on average."]}, "run_times": {"this_property": ["HSE06 single point with band energies (11 atoms, 48 k-points, bands at 2 k-points): 21 s on 16 vCPUs (Intel Xeon).", "r²SCAN+rVV10 single point with independent-particle optics (11 atoms, 135 k-points, 112 bands, k·p interpolation between the k-points): 46 s on 4 vCPUs (Intel Xeon).", "r²SCAN+rVV10 single point with independent-particle optics (11 atoms, 135 k-points, 1 k-point for the optics, 18 empty bands): 27 s on 4 vCPUs (Intel Xeon).", "Together these used 10 vCPU-minutes."]}}